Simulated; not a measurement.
{"formula": "Sr2CoMoO6", "space_group": "C2/m", "property": "surface energy and band edges", "of": {"face": "(2 0 -1)", "termination": "half a plane of Co, with O at 0.94 Å beneath it as cut"}, "method": {"name": "r²SCAN+U (U = 2.3 eV on Co and 2.7 eV on Mo) on a slab", "program": "dft", "known_error": "Magnets with a gap are untested, and on ten faces of other crystals ionisation energies were on average 0.8 eV too low in r²SCAN and 0.4 eV off in HSE06, and up to 1.7 and 1.1 too low. No slab in those tests had a U."}, "notes": ["The slab was started in the crystal's magnetic order, and no other was tried at the face.", "The moments are sizes, for each element's outermost atoms, however deep those lie. Each is within a sphere whose radius is about 0.4 of its atom's shortest bond, so a change in that bond at the face changes the value by that alone.", "The cut leaves half of one plane on each side, and a face that ends in a whole plane can have very different values.", "The cut breaks 22.2 Sr–O (2.53 to 2.97 Å) and 11.1 Co–O (2.08 Å) bonds per nm², for the two new faces together.", "The slab is bare and stoichiometric. A learned potential (PET-OMat) chose its cut and starting positions, from which r²SCAN+U relaxed it, with its middle held. A reconstruction may have been missed.", "The remaining notes are on the crystal's structure and ground state.", "In our tests on oxides, the gap in r²SCAN with a U missed measured ones by 0.5 eV on average, and was about as often too wide as too narrow.", "r²SCAN+U can choose the wrong magnetic order, or give one to a crystal that really has none.", "With a U, an order of the d orbitals can distort a crystal far more than it really does."], "caution": "Some of these results are doubtful; see the notes after them.", "structure": {"cell": {"a": 9.689, "b": 5.58, "c": 5.632, "beta": 125.52}, "sites": [["Sr", "4i", 0.2512, 0, 0.7553], ["Co", "2a", 0, 0, 0], ["Mo", "2d", 0, 0.5, 0.5], ["O", "4i", 0.2602, 0, 0.3149], ["O", "8j", 0.0289, 0.2593, 0.7677]], "relaxed_in": "r²SCAN+U (U = 2.3 eV on Co and 2.7 eV on Mo)", "starting_structure": "a calculated one from the Materials Project", "slab": {"atoms": 120, "thickness_A": 27.5, "surface_cell": {"a": 5.59, "b": 9.67, "gamma": 89.9}}}, "values": {"surface_energy_J_per_m2": 1.15, "ionisation_energy_eV": 4.58, "electron_affinity_eV": 2.73, "gap_at_face_eV": 1.85, "tensile_surface_stress_averaged_over_directions_N_per_m": -1.4, "outer_atoms_move_out_from_slab_middle_A": {"Co": -0.59}, "moment_within_spheres_of_topmost_atoms_μB": {"Co": 2.32}, "their_moment_within_spheres_in_the_crystal_μB": {"Co": 2.61}}, "ground_state": {"method": "r²SCAN+U", "program": "dft", "energy_above_hull_meV_per_atom": 0, "magnetic_order": "antiferromagnetic"}, "notes_on_the_results": {"notes": ["A calculation of the band edges in HSE06 failed.", "The surface stress isn't converged with thickness: a thinner slab gives -0.9 N/m.", "In the slab's middle, the orbitals that have a U started from the crystal's own filling. Near its faces they went on from a thinner slab's, which had started from that too. The free atoms were slightly shaken. Some or all of the outer Co ions ended in another filling than the crystal's. The outer ions' other fillings weren't searched, and one may lie lower.", "The remaining notes are on the crystal's structure and ground state.", "The crystal's relaxation began in space group Fm-3m with 10 atoms in the primitive cell, and didn't keep that symmetry."]}, "run_times": {"this_property": ["The learned potential PET-OMat, first guess at the structure, which DFT may not use (20 atoms): 13 s on 4 vCPUs (Intel Xeon).", "The learned potential PET-OMat, screening and relaxations of candidate slabs, 4 runs: from 2.3 min (at most 96 atoms, 1 face) to 7.8 min (at most 200 atoms, 2 faces) on 16 vCPUs (AMD EPYC), summing to 21 min.", "r²SCAN+U relaxation in a fixed cell, 8 runs (spin-polarised): from 52 s (20 atoms, 81 k-points, 5 steps) to 14 min (120 atoms, 4 k-points, cell with vacuum, 8 steps) on 16 vCPUs (AMD EPYC), summing to 45 min.", "r²SCAN+U single point, 9 runs (spin-polarised): from 17 s (20 atoms, 72 k-points) to 6.0 min (120 atoms, 12 k-points, cell with vacuum) on 16 vCPUs (AMD EPYC), summing to 23 min.", "r²SCAN+U single point with band energies, 2 runs (120 atoms, spin-polarised, cell with vacuum): 10 min (9 k-points, bands at 14 k-points) and 11 min (12 k-points, bands at 22 k-points) on 16 vCPUs (AMD EPYC).", "r²SCAN+U single point with band energies (20 atoms, 30 k-points, bands at 1 k-point, spin-polarised): 27 s on 4 vCPUs (AMD EPYC).", "HSE06 single point with band energies (20 atoms, 30 k-points, bands at 3 k-points, spin-polarised): 87 s on 16 vCPUs (AMD EPYC).", "HSE06 single point, with its SCF unconverged, 2 runs (80 atoms, 6 k-points, spin-polarised, cell with vacuum): 11 to 24 min each on 32 vCPUs (AMD EPYC).", "Together these used 48 vCPU-hours.", "These runs were for 3 cuts of its faces together."]}}